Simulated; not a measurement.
{"material": "amorphous Hf₀.₇Mg₀.₃O₁.₄₆N₀.₁₆ on GaN", "family": "amorphous insulators on GaN and silicon carbide", "design": {"channel": "GaN", "host": "Hf", "guest": "Mg", "share": 0.3, "nitrogen": 0.1}, "what": "one periodic stack of amorphous Hf₀.₇Mg₀.₃O₁.₄₆N₀.₁₆ and GaN(0001), with two interfaces", "formula": "Ga120Hf30Mg13H18N128O70", "method": "Quenched from the melt with the learned potential PET-MAD, and partly relaxed in r²SCAN with the channel's inner planes held. The barriers use this stack's line-up, HSE06 edges for the channel, and dielectric-dependent PBE0 edges for the vibrating glass. The channel is two mirrored halves, whose backs are capped with hydrogen and face each other across a gap.", "check_against_measurements": {"summary": "Barriers for holes were compared with 18 photoemission values from three groups, mostly of simple oxides on GaN. A change of insulator within one group's values was 0.63 eV off, against 1.03 eV for predicting no change, but among the metal oxides alone it was hardly better than predicting no change. Barriers for electrons failed the same check (1.6 eV off, no better than no change), and oxynitrides, the interface's own dipole and the other properties are unchecked.", "properties": {"barrier for holes": {"bar": "missed, with an error in a change of 0.63 eV, where 0.5 was allowed and predicting no change gives 1.03", "least_change_taken_as_resolved": "0.65 eV"}}, "failed": {"barrier for electrons": "an error in a change of 1.63 eV, against a bar of 0.50 and 1.60 for predicting no change"}}, "known_limit": "Against 12 measured cases on GaN and SiC, ten of this method's conduction edges were within about 0.8 eV, as often high as low. MgO's was about 3 eV too low, and that of an oxide of Al and Ti 1.5 eV too high. So a change in the barrier for electrons between insulators was no better than predicting none.", "caveats": ["By our own rule, a cell is partly crystallised if its cations' strongest Bragg peak is over half a perfect crystal's. Glassy ones have 0.15 to 0.4 of it, and some lie between.", "The hybrid's gaps of these glasses can miss those of real films by about 2 eV either way. Silica's is 9.9 eV against a measured 8.9 (Afanas'ev and Stesmans, 2000), and MgO's barriers on GaN are 2.3 eV for holes and 0.1 for electrons, against a measured 1.2 and 2.8 (Supardan and colleagues, 2019)."], "against_photoemission": "This very pair wasn't compared. In the check's HfO₂ on GaN, the barrier for holes is 0.31 eV above the median of 2 series of measurements (whose values span 1.3 eV). Nitrogen moves the valence edge, and this design may miss by another amount.", "quench_ps": 13.8, "partly_crystallised": false, "strongest_bragg_peak_of_the_cations": 0.192, "barriers_ev": {"electrons": 1.642, "holes": 0.669}, "r2scan_gap_at_one_k_point_ev": 1.94, "largest_force_left_ev_angstrom": 0.081, "structure_from_learned_potential": {"lattice_angstrom": [[9.567, 5.524, 0.0], [-9.567, 5.524, 0.0], [0.0, 0.0, 44.689]], "sites_fractional": [["Ga", 0.9981, 0.4986, 0.627], ["Ga", 0.158, 0.8315, 0.6295], ["Ga", 0.9914, 0.9932, 0.6253], ["Ga", 0.1631, 0.3322, 0.6275], ["Ga", 0.3291, 0.6664, 0.6274], ["Ga", 0.3281, 0.1662, 0.6278], ["Ga", 0.495, 0.4969, 0.6281], ["Ga", 0.6632, 0.8299, 0.6269], ["Ga", 0.4954, 0.9986, 0.627], ["Ga", 0.6616, 0.3301, 0.6289], ["Ga", 0.8284, 0.6623, 0.6277], ["Ga", 0.8331, 0.1659, 0.6261], ["N", 0.1631, 0.6677, 0.614], ["N", 0.3275, 0.9977, 0.6145], ["N", 0.1615, 0.1639, 0.6136], ["N", 0.3295, 0.4992, 0.6135], ["N", 0.4952, 0.8329, 0.613], ["N", 0.4974, 0.3321, 0.6138], ["N", 0.6627, 0.662, 0.6136], ["N", 0.8272, 0.9968, 0.6118], ["N", 0.6632, 0.1656, 0.614], ["N", 0.8283, 0.495, 0.614], ["N", 0.9942, 0.8273, 0.6127], ["N", 0.9984, 0.3331, 0.6128], ["Ga", 0.1664, 0.6673, 0.57], ["Ga", 0.3322, 0.9994, 0.5701], ["Ga", 0.1663, 0.1666, 0.5697], ["Ga", 0.333, 0.5, 0.5697], ["Ga", 0.4994, 0.8333, 0.5695], ["Ga", 0.5001, 0.3335, 0.5699], ["Ga", 0.6664, 0.666, 0.5698], ["Ga", 0.8324, 0.9994, 0.5689], ["Ga", 0.6662, 0.1668, 0.5698], ["Ga", 0.8325, 0.4992, 0.57], ["Ga", 0.9996, 0.8321, 0.5694], ["Ga", 0.0002, 0.3335, 0.5693], ["N", 0.0, 0.5, 0.5554], ["N", 0.1667, 0.8333, 0.5554], ["N", 0.0, 0.0, 0.5554], ["N", 0.1667, 0.3333, 0.5554], ["N", 0.3333, 0.6667, 0.5554], ["N", 0.3333, 0.1667, 0.5554], ["N", 0.5, 0.5, 0.5554], ["N", 0.6667, 0.8333, 0.5554], ["N", 0.5, 0.0, 0.5554], ["N", 0.6667, 0.3333, 0.5554], ["N", 0.8333, 0.6667, 0.5554], ["N", 0.8333, 0.1667, 0.5554], ["Ga", 0.0, 0.5, 0.5116], ["Ga", 0.1667, 0.8333, 0.5116], ["Ga", 0.0, 0.0, 0.5116], ["Ga", 0.1667, 0.3333, 0.5116], ["Ga", 0.3333, 0.6667, 0.5116], ["Ga", 0.3333, 0.1667, 0.5116], ["Ga", 0.5, 0.5, 0.5116], ["Ga", 0.6667, 0.8333, 0.5116], ["Ga", 0.5, 0.0, 0.5116], ["Ga", 0.6667, 0.3333, 0.5116], ["Ga", 0.8333, 0.6667, 0.5116], ["Ga", 0.8333, 0.1667, 0.5116], ["N", 0.1667, 0.6667, 0.4973], ["N", 0.3333, 1.0, 0.4973], ["N", 0.1667, 0.1667, 0.4973], ["N", 0.3333, 0.5, 0.4973], ["N", 0.5, 0.8333, 0.4973], ["N", 0.5, 0.3333, 0.4973], ["N", 0.6667, 0.6667, 0.4973], ["N", 0.8333, 1.0, 0.4973], ["N", 0.6667, 0.1667, 0.4973], ["N", 0.8333, 0.5, 0.4973], ["N", 0.0, 0.8333, 0.4973], ["N", 1.0, 0.3333, 0.4973], ["Ga", 0.1667, 0.6667, 0.4535], ["Ga", 0.3333, 1.0, 0.4535], ["Ga", 0.1667, 0.1667, 0.4535], ["Ga", 0.3333, 0.5, 0.4535], ["Ga", 0.5, 0.8333, 0.4535], ["Ga", 0.5, 0.3333, 0.4535], ["Ga", 0.6667, 0.6667, 0.4535], ["Ga", 0.8333, 1.0, 0.4535], ["Ga", 0.6667, 0.1667, 0.4535], ["Ga", 0.8333, 0.5, 0.4535], ["Ga", 0.0, 0.8333, 0.4535], ["Ga", 1.0, 0.3333, 0.4535], ["N", 0.0, 0.5, 0.4392], ["N", 0.1667, 0.8333, 0.4392], ["N", 0.0, 0.0, 0.4392], ["N", 0.1667, 0.3333, 0.4392], ["N", 0.3333, 0.6667, 0.4392], ["N", 0.3333, 0.1667, 0.4392], ["N", 0.5, 0.5, 0.4392], ["N", 0.6667, 0.8333, 0.4392], ["N", 0.5, 0.0, 0.4392], ["N", 0.6667, 0.3333, 0.4392], ["N", 0.8333, 0.6667, 0.4392], ["N", 0.8333, 0.1667, 0.4392], ["Ga", 0.0, 0.5, 0.3954], ["Ga", 0.1667, 0.8333, 0.3954], ["Ga", 0.0, 0.0, 0.3954], ["Ga", 0.1667, 0.3333, 0.3954], ["Ga", 0.3333, 0.6667, 0.3954], ["Ga", 0.3333, 0.1667, 0.3954], ["Ga", 0.5, 0.5, 0.3954], ["Ga", 0.6667, 0.8333, 0.3954], ["Ga", 0.5, 0.0, 0.3954], ["Ga", 0.6667, 0.3333, 0.3954], ["Ga", 0.8333, 0.6667, 0.3954], ["Ga", 0.8333, 0.1667, 0.3954], ["N", 0.1667, 0.6667, 0.3811], ["N", 0.3333, 1.0, 0.3811], ["N", 0.1667, 0.1667, 0.3811], ["N", 0.3333, 0.5, 0.3811], ["N", 0.5, 0.8333, 0.3811], ["N", 0.5, 0.3333, 0.3811], ["N", 0.6667, 0.6667, 0.3811], ["N", 0.8333, 1.0, 0.3811], ["N", 0.6667, 0.1667, 0.3811], ["N", 0.8333, 0.5, 0.3811], ["N", 0.0, 0.8333, 0.3811], ["N", 1.0, 0.3333, 0.3811], ["H", 0.3333, 1.0, 0.3582], ["H", 0.1667, 0.1667, 0.3582], ["H", 0.3333, 0.5, 0.3582], ["H", 0.5, 0.8333, 0.3582], ["H", 0.6667, 0.6667, 0.3582], ["H", 0.6667, 0.1667, 0.3582], ["H", 0.8333, 0.5, 0.3582], ["H", 0.0, 0.8333, 0.3582], ["H", 1.0, 0.3333, 0.3582], ["Ga", 0.0013, 0.4998, 0.0026], ["Ga", 0.1685, 0.8319, 0.9999], ["Ga", 0.0018, 0.9972, 0.0003], ["Ga", 0.1661, 0.3292, 0.0009], ["Ga", 0.3302, 0.662, 0.9992], ["Ga", 0.3354, 0.1629, 0.0003], ["Ga", 0.5011, 0.4968, 0.0001], ["Ga", 0.6657, 0.8282, 0.9998], ["Ga", 0.497, 0.9918, 0.9993], ["Ga", 0.6704, 0.3291, 0.0011], ["Ga", 0.8335, 0.6618, 0.001], ["Ga", 0.8339, 0.1615, 0.9992], ["N", 0.1691, 0.6663, 0.015], ["N", 0.3353, 0.9991, 0.015], ["N", 0.1684, 0.1643, 0.0136], ["N", 0.3323, 0.4964, 0.0136], ["N", 0.4981, 0.8257, 0.0141], ["N", 0.5017, 0.3289, 0.0143], ["N", 0.6669, 0.6637, 0.0142], ["N", 0.834, 0.9954, 0.0138], ["N", 0.6667, 0.16, 0.0139], ["N", 0.8329, 0.4958, 0.0155], ["N", 0.9998, 0.8316, 0.0148], ["N", 0.9994, 0.3284, 0.0143], ["Ga", 0.1678, 0.6675, 0.0584], ["Ga", 0.3339, 1.0, 0.0582], ["Ga", 0.1671, 0.1661, 0.0582], ["Ga", 0.3335, 0.5002, 0.0579], ["Ga", 0.4996, 0.8324, 0.0578], ["Ga", 0.5002, 0.3326, 0.0581], ["Ga", 0.6669, 0.6667, 0.058], ["Ga", 0.8333, 0.9994, 0.0579], ["Ga", 0.6665, 0.1654, 0.0578], ["Ga", 0.833, 0.4996, 0.0588], ["Ga", 0.0003, 0.8333, 0.0582], ["Ga", 0.9995, 0.3321, 0.0582], ["N", 0.0, 0.5, 0.0724], ["N", 0.1667, 0.8333, 0.0724], ["N", 0.0, 0.0, 0.0724], ["N", 0.1667, 0.3333, 0.0724], ["N", 0.3333, 0.6667, 0.0724], ["N", 0.3333, 0.1667, 0.0724], ["N", 0.5, 0.5, 0.0724], ["N", 0.6667, 0.8333, 0.0724], ["N", 0.5, 0.0, 0.0724], ["N", 0.6667, 0.3333, 0.0724], ["N", 0.8333, 0.6667, 0.0724], ["N", 0.8333, 0.1667, 0.0724], ["Ga", 0.0, 0.5, 0.1162], ["Ga", 0.1667, 0.8333, 0.1162], ["Ga", 0.0, 0.0, 0.1162], ["Ga", 0.1667, 0.3333, 0.1162], ["Ga", 0.3333, 0.6667, 0.1162], ["Ga", 0.3333, 0.1667, 0.1162], ["Ga", 0.5, 0.5, 0.1162], ["Ga", 0.6667, 0.8333, 0.1162], ["Ga", 0.5, 0.0, 0.1162], ["Ga", 0.6667, 0.3333, 0.1162], ["Ga", 0.8333, 0.6667, 0.1162], ["Ga", 0.8333, 0.1667, 0.1162], ["N", 0.1667, 0.6667, 0.1306], ["N", 0.3333, 1.0, 0.1306], ["N", 0.1667, 0.1667, 0.1306], ["N", 0.3333, 0.5, 0.1306], ["N", 0.5, 0.8333, 0.1306], ["N", 0.5, 0.3333, 0.1306], ["N", 0.6667, 0.6667, 0.1306], ["N", 0.8333, 1.0, 0.1306], ["N", 0.6667, 0.1667, 0.1306], ["N", 0.8333, 0.5, 0.1306], ["N", 0.0, 0.8333, 0.1306], ["N", 1.0, 0.3333, 0.1306], ["Ga", 0.1667, 0.6667, 0.1743], ["Ga", 0.3333, 1.0, 0.1743], ["Ga", 0.1667, 0.1667, 0.1743], ["Ga", 0.3333, 0.5, 0.1743], ["Ga", 0.5, 0.8333, 0.1743], ["Ga", 0.5, 0.3333, 0.1743], ["Ga", 0.6667, 0.6667, 0.1743], ["Ga", 0.8333, 1.0, 0.1743], ["Ga", 0.6667, 0.1667, 0.1743], ["Ga", 0.8333, 0.5, 0.1743], ["Ga", 0.0, 0.8333, 0.1743], ["Ga", 1.0, 0.3333, 0.1743], ["N", 0.0, 0.5, 0.1887], ["N", 0.1667, 0.8333, 0.1887], ["N", 0.0, 0.0, 0.1887], ["N", 0.1667, 0.3333, 0.1887], ["N", 0.3333, 0.6667, 0.1887], ["N", 0.3333, 0.1667, 0.1887], ["N", 0.5, 0.5, 0.1887], ["N", 0.6667, 0.8333, 0.1887], ["N", 0.5, 0.0, 0.1887], ["N", 0.6667, 0.3333, 0.1887], ["N", 0.8333, 0.6667, 0.1887], ["N", 0.8333, 0.1667, 0.1887], ["Ga", 0.0, 0.5, 0.2325], ["Ga", 0.1667, 0.8333, 0.2325], ["Ga", 0.0, 0.0, 0.2325], ["Ga", 0.1667, 0.3333, 0.2325], ["Ga", 0.3333, 0.6667, 0.2325], ["Ga", 0.3333, 0.1667, 0.2325], ["Ga", 0.5, 0.5, 0.2325], ["Ga", 0.6667, 0.8333, 0.2325], ["Ga", 0.5, 0.0, 0.2325], ["Ga", 0.6667, 0.3333, 0.2325], ["Ga", 0.8333, 0.6667, 0.2325], ["Ga", 0.8333, 0.1667, 0.2325], ["N", 0.1667, 0.6667, 0.2468], ["N", 0.3333, 1.0, 0.2468], ["N", 0.1667, 0.1667, 0.2468], ["N", 0.3333, 0.5, 0.2468], ["N", 0.5, 0.8333, 0.2468], ["N", 0.5, 0.3333, 0.2468], ["N", 0.6667, 0.6667, 0.2468], ["N", 0.8333, 1.0, 0.2468], ["N", 0.6667, 0.1667, 0.2468], ["N", 0.8333, 0.5, 0.2468], ["N", 0.0, 0.8333, 0.2468], ["N", 1.0, 0.3333, 0.2468], ["H", 0.3333, 1.0, 0.2696], ["H", 0.1667, 0.1667, 0.2696], ["H", 0.3333, 0.5, 0.2696], ["H", 0.5, 0.8333, 0.2696], ["H", 0.6667, 0.6667, 0.2696], ["H", 0.6667, 0.1667, 0.2696], ["H", 0.8333, 0.5, 0.2696], ["H", 0.0, 0.8333, 0.2696], ["H", 1.0, 0.3333, 0.2696], ["Hf", 0.1433, 0.475, 0.936], ["Mg", 0.0651, 0.8111, 0.816], ["O", 0.6362, 0.6444, 0.8592], ["O", 0.8358, 0.9527, 0.7774], ["Hf", 0.5365, 0.3545, 0.9351], ["Hf", 0.4798, 0.6524, 0.6913], ["O", 0.7636, 0.4968, 0.848], ["N", 0.6683, 0.3133, 0.7904], ["O", 0.1603, 0.0005, 0.9095], ["Hf", 0.474, 0.1607, 0.6957], ["N", 0.4862, 0.973, 0.9575], ["Hf", 0.3383, 0.9865, 0.9328], ["O", 0.2049, 0.4415, 0.8942], ["O", 0.79, 0.1973, 0.8637], ["O", 0.5401, 0.8744, 0.722], ["O", 0.534, 0.7497, 0.7826], ["O", 0.8244, 0.0114, 0.718], ["O", 0.0125, 0.5007, 0.9618], ["Hf", 0.3931, 0.5154, 0.8714], ["O", 0.3669, 0.1717, 0.786], ["Hf", 0.806, 0.3154, 0.7599], ["O", 0.8368, 0.7065, 0.8014], ["O", 0.244, 0.1178, 0.8564], ["O", 0.0071, 0.008, 0.9568], ["O", 0.122, 0.1311, 0.7724], ["N", 0.2466, 0.6165, 0.7811], ["O", 0.4388, 0.9445, 0.7871], ["O", 0.6038, 0.203, 0.7319], ["O", 0.9657, 0.965, 0.6656], ["Hf", 0.0003, 0.8124, 0.937], ["O", 0.0574, 0.2617, 0.7215], ["O", 0.0151, 0.1395, 0.9011], ["O", 0.993, 0.4881, 0.6686], ["O", 0.3467, 0.9819, 0.7226], ["Hf", 0.1245, 0.6731, 0.7563], ["O", 0.4365, 0.3866, 0.8434], ["N", 0.5115, 0.1615, 0.9072], ["O", 0.3834, 0.2444, 0.7266], ["O", 0.8643, 0.8445, 0.9061], ["Mg", 0.5245, 0.0075, 0.7487], ["O", 0.1947, 0.6478, 0.7181], ["O", 0.5344, 0.8875, 0.8473], ["Hf", 0.6876, 0.8465, 0.7477], ["O", 0.8387, 0.152, 0.6671], ["O", 0.3185, 0.6421, 0.9559], ["Hf", 0.1398, 0.4443, 0.8104], ["O", 0.483, 0.6788, 0.8986], ["O", 0.3372, 0.844, 0.9037], ["Mg", 0.4981, 0.1209, 0.8048], ["O", 0.2812, 0.3901, 0.7908], ["Mg", 0.6363, 0.5322, 0.8222], ["Hf", 0.5384, 0.3319, 0.761], ["Hf", 0.2244, 0.0434, 0.7499], ["O", 0.9993, 0.4338, 0.8411], ["O", 0.1582, 0.3212, 0.9569], ["Hf", 0.8337, 0.4864, 0.6941], ["O", 0.8239, 0.1397, 0.9577], ["O", 0.8536, 0.6559, 0.9604], ["O", 0.9802, 0.3118, 0.7806], ["O", 0.3439, 0.1875, 0.6689], ["Mg", 0.6532, 0.8255, 0.8714], ["O", 0.0601, 0.9928, 0.8214], ["O", 0.3233, 0.5819, 0.8383], ["Hf", 0.8206, 0.9853, 0.9319], ["O", 0.5691, 0.5123, 0.7783], ["O", 0.5064, 0.4786, 0.96], ["Mg", 0.6597, 0.1461, 0.94], ["Mg", 0.8549, 0.8854, 0.8139], ["O", 0.4723, 0.4933, 0.6698], ["O", 0.3665, 0.3234, 0.9057], ["O", 0.221, 0.7835, 0.8331], ["O", 0.8262, 0.7826, 0.7327], ["O", 0.1438, 0.8346, 0.6712], ["Hf", 0.2206, 0.1982, 0.8143], ["Hf", 0.387, 0.7833, 0.8145], ["O", 0.6627, 0.8328, 0.9575], ["Mg", 0.1569, 0.7586, 0.8758], ["Hf", 0.9518, 0.1396, 0.7565], ["Hf", 0.978, 0.8324, 0.6949], ["O", 0.9989, 0.7923, 0.8596], ["O", 0.921, 0.3989, 0.7207], ["Hf", 0.3998, 0.5601, 0.7641], ["O", 0.71, 0.462, 0.7331], ["N", 0.6611, 0.9721, 0.9075], ["Hf", 0.8203, 0.6356, 0.7594], ["O", 0.6963, 0.4854, 0.9095], ["O", 0.9609, 0.3919, 0.9103], ["Mg", 0.294, 0.8171, 0.6924], ["O", 0.6586, 0.3257, 0.6723], ["O", 0.6824, 0.3254, 0.9586], ["N", 0.1737, 0.8544, 0.959], ["O", 0.1332, 0.8507, 0.7711], ["Hf", 0.4375, 0.2334, 0.8699], ["O", 0.7442, 0.1124, 0.7595], ["O", 0.8385, 0.6491, 0.6698], ["Hf", 0.1137, 0.4473, 0.7007], ["Hf", 0.5898, 0.0597, 0.8733], ["Mg", 0.9919, 0.1286, 0.688], ["Hf", 0.486, 0.8086, 0.9313], ["Hf", 0.1831, 0.1813, 0.9293], ["O", 0.84, 0.9427, 0.8534], ["Hf", 0.6754, 0.9925, 0.6877], ["O", 0.116, 0.2745, 0.8388], ["O", 0.5593, 0.6478, 0.7316], ["O", 0.9864, 0.666, 0.9071], ["Mg", 0.7673, 0.3338, 0.8349], ["Mg", 0.3155, 0.328, 0.6936], ["O", 0.3376, 0.1721, 0.9565], ["Hf", 0.8043, 0.6349, 0.8783], ["O", 0.9392, 0.5427, 0.7738], ["O", 0.3099, 0.4875, 0.7196], ["N", 0.5445, 0.1737, 0.8453], ["O", 0.3226, 0.6669, 0.6695], ["Hf", 0.9941, 0.3061, 0.8741], ["O", 0.967, 0.6689, 0.7227], ["O", 0.1539, 0.3235, 0.6692], ["N", 0.6369, 0.8184, 0.6684], ["Hf", 0.0242, 0.984, 0.8687], ["O", 0.4995, 0.0102, 0.6708], ["O", 0.0943, 0.0115, 0.7176], ["Mg", 0.8648, 0.492, 0.9347]]}, "structure_after_r2scan": {"lattice_angstrom": [[9.567, 5.524, 0.0], [-9.567, 5.524, 0.0], [0.0, 0.0, 44.689]], "sites_fractional": [["Ga", 0.0003, 0.5014, 0.6272], ["Ga", 0.1613, 0.8351, 0.6295], ["Ga", 0.9938, 0.9969, 0.6253], ["Ga", 0.1653, 0.3351, 0.6278], ["Ga", 0.3314, 0.6687, 0.6278], ["Ga", 0.3308, 0.1693, 0.6279], ["Ga", 0.4978, 0.5001, 0.6282], ["Ga", 0.6657, 0.8336, 0.6275], ["Ga", 0.4978, 0.0017, 0.6274], ["Ga", 0.6645, 0.3338, 0.6293], ["Ga", 0.8317, 0.6664, 0.6279], ["Ga", 0.8353, 0.1687, 0.6262], ["N", 0.1655, 0.6704, 0.614], ["N", 0.3305, 0.0011, 0.6144], ["N", 0.1641, 0.1672, 0.6136], ["N", 0.332, 0.5018, 0.6135], ["N", 0.4971, 0.8356, 0.6132], ["N", 0.5003, 0.3353, 0.6138], ["N", 0.6653, 0.6656, 0.6138], ["N", 0.8292, 0.9997, 0.6118], ["N", 0.6653, 0.1687, 0.6141], ["N", 0.8309, 0.4985, 0.6141], ["N", 0.9971, 0.8309, 0.6127], ["N", 0.0007, 0.336, 0.6128], ["Ga", 0.1668, 0.6677, 0.5702], ["Ga", 0.3326, 0.9998, 0.5702], ["Ga", 0.1666, 0.1671, 0.5698], ["Ga", 0.3332, 0.5003, 0.5699], ["Ga", 0.4996, 0.8337, 0.5698], ["Ga", 0.5006, 0.334, 0.5701], ["Ga", 0.6667, 0.6665, 0.57], ["Ga", 0.8324, 0.9996, 0.569], ["Ga", 0.6664, 0.1672, 0.57], ["Ga", 0.8327, 0.4996, 0.5701], ["Ga", 0.9999, 0.8325, 0.5695], ["Ga", 0.0005, 0.3338, 0.5695], ["N", 0.0, 0.5, 0.5554], ["N", 0.1667, 0.8333, 0.5554], ["N", 0.0, 0.0, 0.5554], ["N", 0.1667, 0.3333, 0.5554], ["N", 0.3333, 0.6667, 0.5554], ["N", 0.3333, 0.1667, 0.5554], ["N", 0.5, 0.5, 0.5554], ["N", 0.6667, 0.8333, 0.5554], ["N", 0.5, 0.0, 0.5554], ["N", 0.6667, 0.3333, 0.5554], ["N", 0.8333, 0.6667, 0.5554], ["N", 0.8333, 0.1667, 0.5554], ["Ga", 0.0, 0.5, 0.5116], ["Ga", 0.1667, 0.8333, 0.5116], ["Ga", 0.0, 0.0, 0.5116], ["Ga", 0.1667, 0.3333, 0.5116], ["Ga", 0.3333, 0.6667, 0.5116], ["Ga", 0.3333, 0.1667, 0.5116], ["Ga", 0.5, 0.5, 0.5116], ["Ga", 0.6667, 0.8333, 0.5116], ["Ga", 0.5, 0.0, 0.5116], ["Ga", 0.6667, 0.3333, 0.5116], ["Ga", 0.8333, 0.6667, 0.5116], ["Ga", 0.8333, 0.1667, 0.5116], ["N", 0.1667, 0.6667, 0.4973], ["N", 0.3333, 1.0, 0.4973], ["N", 0.1667, 0.1667, 0.4973], ["N", 0.3333, 0.5, 0.4973], ["N", 0.5, 0.8333, 0.4973], ["N", 0.5, 0.3333, 0.4973], ["N", 0.6667, 0.6667, 0.4973], ["N", 0.8333, 1.0, 0.4973], ["N", 0.6667, 0.1667, 0.4973], ["N", 0.8333, 0.5, 0.4973], ["N", 0.0, 0.8333, 0.4973], ["N", 1.0, 0.3333, 0.4973], ["Ga", 0.1667, 0.6667, 0.4535], ["Ga", 0.3333, 1.0, 0.4535], ["Ga", 0.1667, 0.1667, 0.4535], ["Ga", 0.3333, 0.5, 0.4535], ["Ga", 0.5, 0.8333, 0.4535], ["Ga", 0.5, 0.3333, 0.4535], ["Ga", 0.6667, 0.6667, 0.4535], ["Ga", 0.8333, 1.0, 0.4535], ["Ga", 0.6667, 0.1667, 0.4535], ["Ga", 0.8333, 0.5, 0.4535], ["Ga", 0.0, 0.8333, 0.4535], ["Ga", 1.0, 0.3333, 0.4535], ["N", 0.0, 0.5, 0.4392], ["N", 0.1667, 0.8333, 0.4392], ["N", 0.0, 0.0, 0.4392], ["N", 0.1667, 0.3333, 0.4392], ["N", 0.3333, 0.6667, 0.4392], ["N", 0.3333, 0.1667, 0.4392], ["N", 0.5, 0.5, 0.4392], ["N", 0.6667, 0.8333, 0.4392], ["N", 0.5, 0.0, 0.4392], ["N", 0.6667, 0.3333, 0.4392], ["N", 0.8333, 0.6667, 0.4392], ["N", 0.8333, 0.1667, 0.4392], ["Ga", 0.0, 0.5, 0.3954], ["Ga", 0.1667, 0.8333, 0.3954], ["Ga", 0.0, 0.0, 0.3954], ["Ga", 0.1667, 0.3333, 0.3954], ["Ga", 0.3333, 0.6667, 0.3954], ["Ga", 0.3333, 0.1667, 0.3954], ["Ga", 0.5, 0.5, 0.3954], ["Ga", 0.6667, 0.8333, 0.3954], ["Ga", 0.5, 0.0, 0.3954], ["Ga", 0.6667, 0.3333, 0.3954], ["Ga", 0.8333, 0.6667, 0.3954], ["Ga", 0.8333, 0.1667, 0.3954], ["N", 0.1667, 0.6667, 0.3811], ["N", 0.3333, 1.0, 0.3811], ["N", 0.1667, 0.1667, 0.3811], ["N", 0.3333, 0.5, 0.3811], ["N", 0.5, 0.8333, 0.3811], ["N", 0.5, 0.3333, 0.3811], ["N", 0.6667, 0.6667, 0.3811], ["N", 0.8333, 1.0, 0.3811], ["N", 0.6667, 0.1667, 0.3811], ["N", 0.8333, 0.5, 0.3811], ["N", 0.0, 0.8333, 0.3811], ["N", 1.0, 0.3333, 0.3811], ["H", 0.3333, 1.0, 0.3582], ["H", 0.1667, 0.1667, 0.3582], ["H", 0.3333, 0.5, 0.3582], ["H", 0.5, 0.8333, 0.3582], ["H", 0.6667, 0.6667, 0.3582], ["H", 0.6667, 0.1667, 0.3582], ["H", 0.8333, 0.5, 0.3582], ["H", 0.0, 0.8333, 0.3582], ["H", 1.0, 0.3333, 0.3582], ["Ga", 0.0034, 0.5031, 0.0025], ["Ga", 0.17, 0.8355, 0.9996], ["Ga", 0.003, 0.0001, 0.0001], ["Ga", 0.1677, 0.3324, 0.0006], ["Ga", 0.3329, 0.6655, 0.9994], ["Ga", 0.337, 0.1659, 0.9999], ["Ga", 0.5028, 0.4994, 1.0], ["Ga", 0.6679, 0.8318, 0.9994], ["Ga", 0.4986, 0.9954, 0.9992], ["Ga", 0.6718, 0.3323, 0.0008], ["Ga", 0.8353, 0.6649, 0.0007], ["Ga", 0.8355, 0.165, 0.9993], ["N", 0.1714, 0.6699, 0.0151], ["N", 0.337, 0.0024, 0.015], ["N", 0.1699, 0.1673, 0.0136], ["N", 0.3341, 0.4989, 0.0137], ["N", 0.5007, 0.8291, 0.014], ["N", 0.5033, 0.3316, 0.0143], ["N", 0.6686, 0.6668, 0.0141], ["N", 0.8354, 0.9986, 0.0139], ["N", 0.6686, 0.1636, 0.014], ["N", 0.8347, 0.4988, 0.0154], ["N", 0.0009, 0.8344, 0.0148], ["N", 0.0014, 0.3316, 0.0143], ["Ga", 0.1681, 0.6681, 0.0583], ["Ga", 0.334, 0.0004, 0.058], ["Ga", 0.1673, 0.1665, 0.0579], ["Ga", 0.3336, 0.5004, 0.0578], ["Ga", 0.5, 0.8328, 0.0577], ["Ga", 0.5004, 0.3328, 0.0579], ["Ga", 0.6671, 0.6671, 0.0578], ["Ga", 0.8334, 0.9996, 0.0577], ["Ga", 0.6666, 0.1658, 0.0577], ["Ga", 0.8331, 0.4999, 0.0586], ["Ga", 0.0004, 0.8336, 0.058], ["Ga", 0.9997, 0.3325, 0.0581], ["N", 0.0, 0.5, 0.0724], ["N", 0.1667, 0.8333, 0.0724], ["N", 0.0, 0.0, 0.0724], ["N", 0.1667, 0.3333, 0.0724], ["N", 0.3333, 0.6667, 0.0724], ["N", 0.3333, 0.1667, 0.0724], ["N", 0.5, 0.5, 0.0724], ["N", 0.6667, 0.8333, 0.0724], ["N", 0.5, 0.0, 0.0724], ["N", 0.6667, 0.3333, 0.0724], ["N", 0.8333, 0.6667, 0.0724], ["N", 0.8333, 0.1667, 0.0724], ["Ga", 0.0, 0.5, 0.1162], ["Ga", 0.1667, 0.8333, 0.1162], ["Ga", 0.0, 0.0, 0.1162], ["Ga", 0.1667, 0.3333, 0.1162], ["Ga", 0.3333, 0.6667, 0.1162], ["Ga", 0.3333, 0.1667, 0.1162], ["Ga", 0.5, 0.5, 0.1162], ["Ga", 0.6667, 0.8333, 0.1162], ["Ga", 0.5, 0.0, 0.1162], ["Ga", 0.6667, 0.3333, 0.1162], ["Ga", 0.8333, 0.6667, 0.1162], ["Ga", 0.8333, 0.1667, 0.1162], ["N", 0.1667, 0.6667, 0.1306], ["N", 0.3333, 1.0, 0.1306], ["N", 0.1667, 0.1667, 0.1306], ["N", 0.3333, 0.5, 0.1306], ["N", 0.5, 0.8333, 0.1306], ["N", 0.5, 0.3333, 0.1306], ["N", 0.6667, 0.6667, 0.1306], ["N", 0.8333, 1.0, 0.1306], ["N", 0.6667, 0.1667, 0.1306], ["N", 0.8333, 0.5, 0.1306], ["N", 0.0, 0.8333, 0.1306], ["N", 1.0, 0.3333, 0.1306], ["Ga", 0.1667, 0.6667, 0.1743], ["Ga", 0.3333, 1.0, 0.1743], ["Ga", 0.1667, 0.1667, 0.1743], ["Ga", 0.3333, 0.5, 0.1743], ["Ga", 0.5, 0.8333, 0.1743], ["Ga", 0.5, 0.3333, 0.1743], ["Ga", 0.6667, 0.6667, 0.1743], ["Ga", 0.8333, 1.0, 0.1743], ["Ga", 0.6667, 0.1667, 0.1743], ["Ga", 0.8333, 0.5, 0.1743], ["Ga", 0.0, 0.8333, 0.1743], ["Ga", 1.0, 0.3333, 0.1743], ["N", 0.0, 0.5, 0.1887], ["N", 0.1667, 0.8333, 0.1887], ["N", 0.0, 0.0, 0.1887], ["N", 0.1667, 0.3333, 0.1887], ["N", 0.3333, 0.6667, 0.1887], ["N", 0.3333, 0.1667, 0.1887], ["N", 0.5, 0.5, 0.1887], ["N", 0.6667, 0.8333, 0.1887], ["N", 0.5, 0.0, 0.1887], ["N", 0.6667, 0.3333, 0.1887], ["N", 0.8333, 0.6667, 0.1887], ["N", 0.8333, 0.1667, 0.1887], ["Ga", 0.0, 0.5, 0.2325], ["Ga", 0.1667, 0.8333, 0.2325], ["Ga", 0.0, 0.0, 0.2325], ["Ga", 0.1667, 0.3333, 0.2325], ["Ga", 0.3333, 0.6667, 0.2325], ["Ga", 0.3333, 0.1667, 0.2325], ["Ga", 0.5, 0.5, 0.2325], ["Ga", 0.6667, 0.8333, 0.2325], ["Ga", 0.5, 0.0, 0.2325], ["Ga", 0.6667, 0.3333, 0.2325], ["Ga", 0.8333, 0.6667, 0.2325], ["Ga", 0.8333, 0.1667, 0.2325], ["N", 0.1667, 0.6667, 0.2468], ["N", 0.3333, 1.0, 0.2468], ["N", 0.1667, 0.1667, 0.2468], ["N", 0.3333, 0.5, 0.2468], ["N", 0.5, 0.8333, 0.2468], ["N", 0.5, 0.3333, 0.2468], ["N", 0.6667, 0.6667, 0.2468], ["N", 0.8333, 1.0, 0.2468], ["N", 0.6667, 0.1667, 0.2468], ["N", 0.8333, 0.5, 0.2468], ["N", 0.0, 0.8333, 0.2468], ["N", 1.0, 0.3333, 0.2468], ["H", 0.3333, 1.0, 0.2696], ["H", 0.1667, 0.1667, 0.2696], ["H", 0.3333, 0.5, 0.2696], ["H", 0.5, 0.8333, 0.2696], ["H", 0.6667, 0.6667, 0.2696], ["H", 0.6667, 0.1667, 0.2696], ["H", 0.8333, 0.5, 0.2696], ["H", 0.0, 0.8333, 0.2696], ["H", 1.0, 0.3333, 0.2696], ["Hf", 0.15, 0.485, 0.9362], ["Mg", 0.0983, 0.8467, 0.8173], ["O", 0.6353, 0.6511, 0.8596], ["O", 0.84, 0.9677, 0.7777], ["Hf", 0.5429, 0.3625, 0.9343], ["Hf", 0.485, 0.6578, 0.6919], ["O", 0.7708, 0.5134, 0.8469], ["N", 0.6744, 0.3321, 0.7902], ["O", 0.1629, 0.0093, 0.9095], ["Hf", 0.4778, 0.1687, 0.696], ["N", 0.4892, 0.9816, 0.9575], ["Hf", 0.3412, 0.9923, 0.9325], ["O", 0.212, 0.4552, 0.8945], ["O", 0.8, 0.212, 0.8635], ["O", 0.5468, 0.8856, 0.7227], ["O", 0.5382, 0.7613, 0.7827], ["O", 0.8286, 0.0229, 0.7187], ["O", 0.0181, 0.5097, 0.962], ["Hf", 0.3996, 0.5275, 0.8709], ["O", 0.3712, 0.1841, 0.7855], ["Hf", 0.8132, 0.3321, 0.7605], ["O", 0.8101, 0.7096, 0.7988], ["O", 0.2478, 0.1229, 0.8555], ["O", 0.0079, 0.0134, 0.9571], ["O", 0.1262, 0.145, 0.7722], ["N", 0.2534, 0.6322, 0.7819], ["O", 0.4444, 0.9595, 0.7872], ["O", 0.6097, 0.2182, 0.7315], ["O", 0.9695, 0.9741, 0.6655], ["Hf", 0.0024, 0.8201, 0.9368], ["O", 0.0591, 0.2739, 0.7218], ["O", 0.0197, 0.1499, 0.9012], ["O", 0.997, 0.496, 0.6686], ["O", 0.3505, 0.9913, 0.7231], ["Hf", 0.1393, 0.6934, 0.7566], ["O", 0.4353, 0.3931, 0.8429], ["N", 0.5141, 0.1696, 0.9069], ["O", 0.3876, 0.2544, 0.7261], ["O", 0.8682, 0.8539, 0.9059], ["Mg", 0.5338, 0.0223, 0.749], ["O", 0.2058, 0.6593, 0.7187], ["O", 0.5446, 0.9023, 0.8473], ["Hf", 0.6941, 0.8551, 0.7482], ["O", 0.8417, 0.1583, 0.6671], ["O", 0.3253, 0.6495, 0.9566], ["Hf", 0.1437, 0.4612, 0.8108], ["O", 0.487, 0.6903, 0.8985], ["O", 0.3341, 0.8434, 0.905], ["Mg", 0.5059, 0.1381, 0.8047], ["O", 0.275, 0.4009, 0.7909], ["Mg", 0.6377, 0.5427, 0.821], ["Hf", 0.5429, 0.3463, 0.7605], ["Hf", 0.2287, 0.0598, 0.7498], ["O", 0.0091, 0.4537, 0.8427], ["O", 0.1623, 0.3292, 0.957], ["Hf", 0.8396, 0.4978, 0.6944], ["O", 0.8277, 0.1474, 0.9579], ["O", 0.8578, 0.663, 0.9603], ["O", 0.982, 0.3252, 0.7818], ["O", 0.3487, 0.1951, 0.6687], ["Mg", 0.6565, 0.8358, 0.8718], ["O", 0.0625, 0.0072, 0.8209], ["O", 0.3317, 0.5967, 0.8383], ["Hf", 0.8262, 0.9964, 0.9314], ["O", 0.544, 0.5065, 0.7794], ["O", 0.5118, 0.4836, 0.9601], ["Mg", 0.6632, 0.1522, 0.9396], ["Mg", 0.8568, 0.8947, 0.8137], ["O", 0.4781, 0.501, 0.6697], ["O", 0.3704, 0.3315, 0.9056], ["O", 0.2366, 0.8027, 0.8343], ["O", 0.837, 0.7972, 0.7317], ["O", 0.1522, 0.8444, 0.6709], ["Hf", 0.2252, 0.2146, 0.8142], ["Hf", 0.3998, 0.7992, 0.8146], ["O", 0.6673, 0.8413, 0.9572], ["Mg", 0.1592, 0.7614, 0.876], ["Hf", 0.9546, 0.1539, 0.7572], ["Hf", 0.987, 0.8449, 0.6948], ["O", 0.0044, 0.8038, 0.8586], ["O", 0.9287, 0.4154, 0.7212], ["Hf", 0.4018, 0.5699, 0.7643], ["O", 0.72, 0.4816, 0.7338], ["N", 0.6648, 0.9834, 0.9077], ["Hf", 0.8397, 0.6551, 0.7588], ["O", 0.7025, 0.4944, 0.9089], ["O", 0.9667, 0.4017, 0.9109], ["Mg", 0.302, 0.8273, 0.6925], ["O", 0.6643, 0.3348, 0.6724], ["O", 0.6854, 0.3315, 0.9586], ["N", 0.1753, 0.8649, 0.9591], ["O", 0.1329, 0.8658, 0.7713], ["Hf", 0.4393, 0.2412, 0.8694], ["O", 0.749, 0.1292, 0.7596], ["O", 0.8461, 0.6597, 0.6696], ["Hf", 0.1194, 0.4586, 0.7009], ["Hf", 0.6015, 0.0756, 0.8728], ["Mg", 0.9965, 0.1366, 0.689], ["Hf", 0.4902, 0.8165, 0.9313], ["Hf", 0.1891, 0.1902, 0.9292], ["O", 0.8428, 0.9499, 0.8536], ["Hf", 0.6801, 0.0007, 0.6884], ["O", 0.1208, 0.288, 0.8395], ["O", 0.5664, 0.6568, 0.732], ["O", 0.9897, 0.6753, 0.9065], ["Mg", 0.7752, 0.3498, 0.8351], ["Mg", 0.3194, 0.3356, 0.6933], ["O", 0.3402, 0.1795, 0.9567], ["Hf", 0.8081, 0.6464, 0.8779], ["O", 0.9542, 0.5626, 0.774], ["O", 0.3149, 0.4954, 0.7195], ["N", 0.5546, 0.1906, 0.8452], ["O", 0.3259, 0.6705, 0.6697], ["Hf", 0.0022, 0.3199, 0.8743], ["O", 0.9813, 0.6845, 0.7216], ["O", 0.158, 0.3309, 0.6694], ["N", 0.6407, 0.826, 0.669], ["Hf", 0.0282, 0.9948, 0.8686], ["O", 0.502, 0.0164, 0.671], ["O", 0.1012, 0.0275, 0.7167], ["Mg", 0.8714, 0.5013, 0.9342]]}, "definitions": "The barrier for holes is the channel's valence edge less the insulator's, and that for electrons is the insulator's conduction edge less the channel's. By our own rule, the glass's valence edge passes over one filled level for every 20 anions, which in oxides usually puts it 0.2 to 0.7 eV under the highest, and with nitrogen can put it further. Its conduction edge passes over up to as many empty levels that are spread over fewer than ten atoms.", "run_times": ["r²SCAN and HSE06 on the channel's crystal (4 atoms): 11 s on 16 vCPUs (Intel Xeon).", "melt, quench and vibrations of the glass with PET-MAD, 6 runs (105 atoms): 1,005 to 2,029 s each on 4 vCPUs (AMD EPYC, Intel Xeon).", "r²SCAN relaxation of the glass in the DFT code, 6 runs (105 atoms): 197 to 789 s each on 16 vCPUs (Intel Xeon).", "levels of the glass in the DFT code, once with HSE06 and twice with dielectric-dependent PBE0, 6 runs (105 atoms): 624 to 1,485 s each on 16 vCPUs (Intel Xeon).", "melt and quench of the insulator on the channel with PET-MAD, 10 runs (289 atoms): 1,126 to 2,081 s each on 16 vCPUs (AMD EPYC).", "r²SCAN relaxation of the stack in the DFT code, 10 runs (379 atoms): 362 to 1,571 s each on 16 vCPUs (Intel Xeon)."]}